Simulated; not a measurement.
{"formula": "TaNbPd2", "space_group": "Pmmm", "property": "optical response and colour of a metal", "method": {"name": "r²SCAN", "program": "dft", "known_error": "In our tests on 21 metals, its reflectance near 633 nm missed the measured one by 4 percentage points in the median, but by 19 to 28 in copper, TiN and AuAl₂, and in an earlier test by 38 in VN."}, "notes": ["The spectrum is that of independent particles, without local fields or spin–orbit coupling. The free electrons' damping isn't calculated, but taken as 0.1 eV. The transitions between bands are smeared by 0.1 eV, and their lifetimes, which would smooth peaks and dips, are left out.", "A reflectance is a flat surface's at normal incidence, and the colour is that of its mirror reflection in daylight. They and ε are means over polarisations. The film is free-standing and has that mean ε, and the sunlight is AM1.5G. The sphere is far smaller than the wavelength, and a value for a range is a mean over photon energy. The dip is the lowest clear local minimum from 390 to 750 nm, and its place is only rough.", "The lowest plasmon is taken as the first energy at which ε₁ rises through zero with an ε₂ under 2, or under 5 if that zero is sharp. The strongest peak of energy loss can lie far higher. Over 8 eV ε₁ often grazes zero, so the plasmon can be many eV wide, and another zero could have counted. Its energy hasn't been tested against measurement."], "structure": {"cell": {"a": 2.798, "b": 4.105, "c": 5.597}, "sites": [["Ta", "1a", 0, 0, 0], ["Nb", "1c", 0, 0, 0.5], ["Pd", "2t", 0.5, 0.5, 0.2488]], "relaxed_in": "r²SCAN", "starting_structure": "a calculated one from the Alexandria database"}, "values": {"unscreened_plasma_energy_of_free_electrons_eV": 6.43, "least_unscreened_plasma_energy_over_polarisations_eV": 6.33, "polarisation_of_plasmon_and_onset": "none, as they are those of the mean ε", "lowest_plasmon_eV": 13.82, "interband_onset_eV": null, "reflectance_percent": {"450 nm": 48, "550 nm": 64, "633 nm": 69, "650 nm": 69}, "permittivity_at_633_nm": {"ε1": -16, "ε2": 24}, "dip_in_reflectance": {"wavelength_nm": 420, "reflectance_percent": 45}, "interband_ε2": {"0.5 eV": 46, "0.75 eV": 44, "1 eV": 42, "1.25 eV": 40, "1.5 eV": 38, "2 eV": 21, "3 eV": 13, "5 eV": 13}, "plasmonic_quality_−ε1/ε2_at_633_nm": 0.68, "colour_CIELAB": {"L*": 84, "a*": -1, "b*": 13, "C*": 13}, "sunlight_absorbed_by_an_opaque_piece_percent": 33, "daylight_through_a_10_nm_film_percent": 23, "width_of_hyperbolic_range_eV": 0.0, "absorption_of_a_small_sphere_in_water_um2_per_um3": {"400 to 700 nm": 17, "700 to 1350 nm": 3.8}, "mean_interband_ε2_from_800_to_2500_nm": 41}, "ground_state": {"method": "r²SCAN", "program": "dft", "energy_above_hull_meV_per_atom": 65, "magnetic_order": "none"}, "notes_on_the_results": {"notes": ["The free electrons' plasma energy is 6.43 eV (6.4 along a, 6.5 along b and 6.3 along c). The mean ε₁ first rises through zero at 2.93 eV, but with an ε₂ of 12 that is too damped to count as a plasmon. The lowest zero that is sharp, or has little loss, is the plasmon at 13.82 eV.", "Up to 8 eV, the mean ε₂ of the transitions between bands has a local peak of 15 at 3.4 eV. It is already over 1 at 0.3 eV, the lowest energy that is looked at, so no onset is given. A clear window, in which it stays under 1 just above the plasmon, is looked for only where the plasmon lies under 5 eV.", "At 633 nm, by axis, ε is −22 + 28i along a, −6.2 + 15i along b and −21 + 28i along c. Depending on the polarisation, it reflects 75% along a, 59% along b and 74% along c, a contrast of 16 points.", "Between 0.5 and 5 eV, a small sphere of it in water absorbs with its most prominent peak at 2.76 eV, where its cross-section for each volume is 25 μm² per μm³ and ε is 0.59 + 9.3i for the polarisation that absorbs most. By 5 eV that cross-section has risen further, to 41. The sphere's plasmon needs ε₁ near −3.5 and a small ε₂.", "From 2.68 eV to 4.83 eV, ε₁ is negative for one polarisation and positive for another. But to count as hyperbolic it has to be larger in size than ε₂ in both, and no such range is 0.05 eV wide. Within that stretch it comes nearest at 3.56 eV, where ε is −3.7 + 15i along a, 5.1 + 11i along b and −3.8 + 15i along c."]}, "run_times": {"this_property": ["r²SCAN single point with independent-particle optics (4 atoms, 924 k-points, 462-point k-mesh for the optics, 72 bands, k·p interpolation between the k-points): 67 s on 4 vCPUs (AMD EPYC)."]}}